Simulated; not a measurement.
{"formula": "Sr2NiB10", "space_group": "Pbam", "property": "plasma frequency and Fermi velocity", "method": {"name": "r²SCAN", "program": "The DFT code and BoltzTraP2 26.3.1", "known_error": "In our tests on 28 metals, its plasma frequencies missed the measured ones by 13% in the median and were mostly too high, most of all in the magnets Fe and FeSn, at 1.7 and 2.6 times the measured."}, "notes": ["BoltzTraP2 interpolated the bands from 6182 irreducible k-points. The sums over the Fermi surface are at 300 K, without spin–orbit coupling. The plasma frequency is Drude's, unscreened. All electrons are taken to have one mean free path λ, which isn't calculated. Correlations that make electrons heavier are left out."], "caution": "Some of these results are doubtful; see the notes after them.", "structure": {"cell": {"a": 5.687, "b": 11.289, "c": 4.249}, "sites": [["Sr", "4g", 0.1908, 0.3636, 0], ["Ni", "2b", 0, 0, 0.5], ["B", "4h", 0.0295, 0.1866, 0.5], ["B", "4h", 0.1287, 0.5424, 0.5], ["B", "4h", 0.1656, 0.6972, 0.5], ["B", "8i", 0.1956, 0.1119, 0.2045]], "relaxed_in": "r²SCAN", "starting_structure": "a calculated one from the Alexandria database"}, "values": {"plasma_frequency_eV": 1.29, "rms_fermi_velocity_1e5_m_per_s": 3.23, "resistivity_times_mean_free_path_1e-16_ohm_m2": 102, "lowest_plasma_frequency_eV": 0.94, "highest_plasma_frequency_eV": 1.59, "resistivity_times_mean_free_path_along_best_axis_1e-16_ohm_m2": 68.1, "resistivity_times_mean_free_path_along_worst_axis_1e-16_ohm_m2": 167}, "ground_state": {"method": "r²SCAN", "program": "dft", "energy_above_hull_meV_per_atom": 60, "magnetic_order": "none"}, "notes_on_the_results": {"notes": ["The plasma frequency is 1.59 eV along c, 1.25 along b and 0.94 along a, with a root mean square of 1.29. On their own k-mesh, these sums have 0.064 states per eV and atom at the Fermi level.", "The resistivity times λ is 68.1 × 10⁻¹⁶ Ω m² along c, 114 along b and 167 along a, with a harmonic mean of 102.", "In this method it has few carriers, whose number rests on a slight overlap of the bands, so these figures are only rough."]}, "run_times": {"this_property": ["r²SCAN single point with band energies, 16 runs (26 atoms, 180 k-points): from 14 s (bands at 56 k-points) to 56 s (bands at 1,237 k-points) on 16 vCPUs (AMD EPYC), summing to 8.6 min.", "BoltzTraP2, band interpolation and Boltzmann transport, 5 runs (26 atoms): from 2 s (4 bands, 56 irreducible k-points) to 31 s (5 bands, 2,304 irreducible k-points) on 4 vCPUs (AMD EPYC), summing to 44 s.", "BoltzTraP2, band interpolation and Boltzmann transport (26 atoms, 5 bands, 6,182 irreducible k-points): 2.5 min on 32 vCPUs (AMD EPYC).", "Together these used 3.6 vCPU-hours."]}}